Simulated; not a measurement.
{"step": "Ti(N(CH3)2)2Cl2* → Ti(N(CH3)2)2Cl* + Cl*", "face": "TiN(100)", "about": "Part of a network of reactions for the thermal atomic layer deposition of TiN on itself. The slab was cut from the crystal at rev-vdW-DF2's lattice (a = 4.230 Å), and is 6.4 Å thick, with its lowest 50% of atoms held and N and Ti outermost. In rev-vdW-DF2 it had the lowest surface energy of 6 endings with the film's own formula, of 6 low-index faces that aren't polar, each in its smallest cell. In rev-vdW-DF2's tests of this slab with Cl, CO and an adatom, a finer k-mesh than the energies' moved an energy of adsorption by up to 0.03 eV (1.4%), a wider cell (where the site was the same) by 0.010 eV (0.5%), and more held layers by 0.12 eV (6.2%), where the percentages are of those energies' mean size. Its low work function can bring the program's warning of density in the vacuum, but 7.5 Å more vacuum moved the energies of NH₃, NH₂ and Br by under 0.001 eV (0.1% of their binding). Vibrations are taken on a rigid slab, so by the reduced mass the stretch of a bond to one of its N, other than H's, can be a quarter or more too low.", "method": "Plane-wave PAW DFT in our DFT code. rev-vdW-DF2 made the structures and vibrations, from starts that learned potentials proposed, and r²SCAN+rVV10, optB88-vdW and RPBE are single points on those structures. optB88-vdW is close kin to rev-vdW-DF2, so their agreement shows little, and RPBE has no dispersion, so it binds large fragments too weakly. A star marks what is adsorbed. Each fragment is alone in its cell on a clean face, where a film that grows is crowded and rough. Energies are electronic, with no zero-point energy unless they say so. The slab is Ti48N48, with its lowest 48 atoms held, in a cell of 1.07 nm² by 25 Å, with a dipole correction. Its k-mesh is 2×2 shifted for structures and 3×3 for energies, which are extrapolated from a Gaussian smearing of 0.2 eV. Each energy had a search for lower electronic states. rev-vdW-DF2's also tested for a magnet, and the other methods have spin only where it found one. Wavenumbers are with the slab held still, so by the reduced mass the stretch of a bond to one of its atoms is too low, by up to about half where that atom is much the lighter. Reactants and products are each at their lowest found, and apart, from runs that aren't among those timed here. For a metal complex that any cycle doses, a whole silane, H2, O2, O3 and N2O, that is only among the forms in which it lands from the gas. Free molecules and solids were relaxed in rev-vdW-DF2 too, in cells and meshes of their own, and each method has one cutoff for them and the slab. Atoms count as bonded within 1.22 times the sum of their covalent radii plus 0.1 Å, and hollows of different stacking aren't told apart.", "search": "The learned potential PET-MAD began 18 scans and 40 guesses with the bonds half made, and refined the lowest, which it also tried at 24 other places. Another learned potential climbed from 32 copies of the lowest tops. DFT tried 3 of the lowest paths, and a lower one may exist. Moves between sites and conformers are taken to be faster than the step. One calculator jumped between all these structures, which is the likely cause of any warning on its trajectory's energy.", "known_errors": ["Against 15 barriers of small molecules on Ru, Rh, Ir and NiAl, derived from measurements (three are those of functionals that match molecular beams, one of them RPBE), the mean absolute error was 0.41 eV (46% of the mean size) in rev-vdW-DF2, 0.50 (55%) in r²SCAN+rVV10, 0.35 (39%) in optB88-vdW and 0.16 (18%) in RPBE. On average rev-vdW-DF2 put the 7 from the gas 0.56 eV (77%) too low, the 5 splittings on the surface 0.29 eV (31%) too low and the 3 recombinations 0.28 eV (22%) too high. In rev-vdW-DF2, 29 differences between them of over 0.2 eV (0.87 on average) were 58% off, and 86% had the right sign. So rev-vdW-DF2 missed our pass mark (0.2 eV and 25%, with differences under 50% off and 85% right in sign). RPBE met it. Trends between faces are barely tested. No measured case had a halogen, a precursor or a large ligand, or was on Mo or a silicide.", "In all 26 whole reactions that were checked against tabulated enthalpies (of metal halides, carbonyls and RuO₄), all four methods put the way from the gaseous precursor to the film too far uphill, by a mean 1.6 to 1.9 eV a molecule (47% to 57% of the mean size). Their spread doesn't show this error, and how it's shared among the steps is unknown.", "A random 162 steps were searched again on PET-MAD alone, about three times as hard and from another seed. In rev-vdW-DF2 its top was over 0.1 eV lower (about 14% of a typical barrier) in 24, and that much higher in 11. Only 10 of the lower ones were converged saddles that lead to the products, and those were at most 0.5 eV lower.", "As a test of the program alone, VASP made r²SCAN+rVV10 single points on the same structures for 1099 steps of smaller fragments without spin. Its barriers differed from our DFT code's by a mean 0.004 eV (0.6% of their mean size), and by at most 0.03."], "outcome": "The top is a saddle that was converged on DFT's forces, with a negative curvature along its mode. DFT relaxations from its two sides gave the structures before and after it. Those could stop at 0.05 eV/Å, so either may be a shelf and no true minimum.", "top_above_the_reactants_eV": {"rev-vdW-DF2": 1.12, "r²SCAN+rVV10": 1.18, "optB88-vdW": 1.12, "RPBE": 1.03, "range": "0.15 eV, 13% of their mean size (0.06 eV without RPBE)"}, "top_above_the_free_molecule_eV": {"rev-vdW-DF2": -2.26, "r²SCAN+rVV10": -2.75, "optB88-vdW": -2.51, "RPBE": 0.38, "range": "3.13 eV, 158% of their mean size (0.49 eV without RPBE)", "signs": "differ, but only by RPBE's"}, "reaction_energy_eV": {"rev-vdW-DF2": 0.94, "r²SCAN+rVV10": 0.99, "optB88-vdW": 0.94, "RPBE": 0.57, "range": "0.42 eV, 49% of their mean size (0.05 eV without RPBE)", "signs": "agree"}, "rates": {"about": "By transition-state theory, at kT/h over the highest in free energy of the top and the two sides, with no tunnelling, diffusion or count of equivalent paths. Where two fragments meet, a constant is per site, and is to be multiplied by both coverages. The adsorbate's atoms vibrate harmonically on a rigid slab, with imaginary modes and those under 50 cm⁻¹ raised to that, which understates the entropy of what is loosely bound.", "°C": [200, 300, 400], "forward": {"rev-vdW-DF2_zero_point_change_to_the_top_eV": -0.05, "rev-vdW-DF2_prefactor_over_the_top_at_300_°C_per_s": "2.0e+13", "log10_rate_constant_per_s": {"rev-vdW-DF2": [1.8, 3.9, 5.3], "r²SCAN+rVV10": [1.2, 3.3, 4.9], "optB88-vdW": [1.9, 3.9, 5.4], "RPBE": [2.8, 4.7, 6.0], "range": [1.6, 1.4, 1.1], "range_without_RPBE": [0.7, 0.6, 0.5]}}, "backward": {"rev-vdW-DF2_zero_point_change_to_the_top_eV": 0.02, "rev-vdW-DF2_prefactor_over_the_top_at_300_°C_per_s": "6.6e+11", "log10_rate_constant_per_s": {"rev-vdW-DF2": [9.8, 10.1, 10.4], "r²SCAN+rVV10": [9.6, 10.0, 10.2], "optB88-vdW": [9.8, 10.1, 10.4], "RPBE": [6.8, 7.7, 8.3], "range": [3.0, 2.4, 2.1], "range_without_RPBE": [0.2, 0.1, 0.2]}}, "from_the_gas": {"about": "Of an ideal gas that is trapped at every collision, and then either leaves or takes this step, on 15 sites a nm².", "collisions_per_site_and_s_at_10_Pa": [5600.0, 5100.0, 4700.0], "log10_chance_per_collision": {"rev-vdW-DF2": [0.0, 0.0, 0.0], "r²SCAN+rVV10": [0.0, 0.0, 0.0], "optB88-vdW": [0.0, 0.0, 0.0], "RPBE": [-13.6, -12.7, -12.1], "range": [13.6, 12.7, 12.1], "range_without_RPBE": [0.0, 0.0, 0.0]}}}, "in_rev-vdW-DF2": {"apart": {"Ti(N(CH3)2)2Cl2*": "Ti to 1 N and 4 Ti; N to 1 Ti (×2); Cl to 1 Ti (×2)", "Ti(N(CH3)2)2Cl*": "Ti to 1 N and 4 Ti; N to 1 Ti (×2); Cl to 1 Ti", "Cl*": "Cl to 1 Ti"}, "along_the_path": {"before": {"eV_against_the_top_on_the_structures_mesh": -0.65, "parting_Ti1–Cl21_Å": 2.46, "bonded": "Ti to 1 N and 4 Ti; N to 1 Ti (×2); Cl to 1 Ti (×2)"}, "top": {"eV_against_the_top_on_the_structures_mesh": 0.0, "parting_Ti1–Cl21_Å": 3.6, "bonded": "Ti to 1 N and 4 Ti; N to 1 Ti (×2); Cl to 1 Ti (×2)"}, "after": {"eV_against_the_top_on_the_structures_mesh": -0.32, "parting_Ti1–Cl21_Å": 4.92, "bonded": "Ti to 1 N and 4 Ti; N to 1 Ti (×2); Cl to 1 Ti (×2)"}}, "at_the_top": {"bonds_to_the_slab_Å": {"Ti1–N(s)": [1.96], "Ti1–Ti(s)": [2.76, 2.9, 3.11, 3.32], "N6–Ti(s)": [2.3], "N15–Ti(s)": [2.25], "Cl20–Ti(s)": [2.6], "Cl21–Ti(s)": [2.62]}, "own_bonds_Å": {"Ti1–N6": 2.04, "C2–N6": 1.46, "Ti1–C7": 2.59, "N6–C7": 1.47, "Ti1–N15": 2.05, "C11–N15": 1.47, "N15–C16": 1.47, "Ti1–Cl20": 2.38}, "bader_charge_e": -0.82, "bader_charges_e": {"Ti1": 1.7, "C2": 0.35, "N6": -1.17, "C7": 0.25, "C11": 0.3, "N15": -1.15, "C16": 0.29, "Cl20": -0.68, "Cl21": -0.72}, "work_function_eV": {"clean": 3.17, "with_it": 3.47}, "d_band_centre_of_the_bonded_atoms_when_clean_eV": 0.79, "largest_move_of_a_slab_atom_Å": 0.18, "wavenumbers_cm-1": "39i 84 88 94 108 141 143 154 161 169 184 187 192 202 241 242 248 262 268 298 331 358 371 388 397 499 530 887 908 1006 1031 1051 1056 1085 1093 1100 1111 1190 1198 1365 1378 1381 1391 1413 1417 1428 1428 1440 1451 1467 1476 2783 2808 2866 2876 2881 2901 2904 2926 2932 2971 3070 3072", "structure_Å": "Ti1 0.00 0.00 2.03; C2 1.02 -3.02 2.84; H3 0.58 -4.03 2.77; H4 1.26 -2.82 3.91; H5 1.97 -3.04 2.29; N6 0.11 -2.02 2.30; C7 -1.14 -2.07 3.07; H8 -1.81 -2.90 2.75; H9 -1.77 -1.16 2.92; H10 -0.95 -2.18 4.15; C11 2.34 1.90 2.75; H12 1.65 2.68 2.41; H13 2.34 1.89 3.86; H14 3.38 2.14 2.43; N15 1.96 0.58 2.22; C16 2.95 -0.37 2.75; H17 3.98 -0.01 2.54; H18 2.83 -1.36 2.30; H19 2.87 -0.47 3.85; Cl20 -0.86 2.15 2.58; Cl21 -3.58 0.16 2.35; Ti(s) -2.59 -0.36 -0.02; Ti(s) 0.02 -2.08 0.01; Ti(s) -0.82 2.19 -0.03; Ti(s) 1.78 0.50 -0.02; N(s) -0.38 0.05 0.11"}}, "run_times": ["a search for a fragment's poses with the learned potential PET-MAD (117 atoms): 1,546 s on 16 vCPUs (AMD EPYC).", "a search for a step's saddles with the learned potential PET-MAD (117 atoms): 1,157 s on 16 vCPUs (Intel Xeon).", "rev-vdW-DF2 search for a saddle and its ends in our DFT code, with the learned potential PET-MAD choosing the steps (117 atoms): 1,179 s on 16 vCPUs (AMD EPYC).", "rev-vdW-DF2 relaxation of a slab in our DFT code (96 atoms): 72 s on 16 vCPUs (Intel Xeon).", "rev-vdW-DF2 single point on a slab in our DFT code, with a search for lower electronic states, 3 runs (96 to 117 atoms): 53 to 1,649 s each on 16 vCPUs (AMD EPYC, Intel Xeon).", "r²SCAN+rVV10 single point on a slab in our DFT code, with a search for lower electronic states, 2 runs (96 to 117 atoms): 141 to 284 s each on 16 vCPUs (AMD EPYC, Intel Xeon).", "optB88-vdW single point on a slab in our DFT code, with a search for lower electronic states, 2 runs (96 to 117 atoms): 53 to 209 s each on 16 vCPUs (AMD EPYC, Intel Xeon).", "RPBE single point on a slab in our DFT code, with a search for lower electronic states, 2 runs (96 to 117 atoms): 88 to 125 s each on 16 vCPUs (Intel Xeon).", "searches for saddles and their ends with a learned potential, and not DFT (117 atoms): 22 s on one shared H100.", "rev-vdW-DF2 force constants of an adsorbate by finite differences in our DFT code, 4 runs (117 atoms): 596 to 1,142 s each on 16 vCPUs (AMD EPYC, Intel Xeon)."]}